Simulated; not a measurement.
{"formula": "MgB2O4", "space_group": "C2/c", "property": "orbital make-up of the electronic states", "method": {"name": "r²SCAN, with Löwdin's projections of the states", "program": "our DFT code", "known_error": "In our tests on 61 crystals, our DFT code and VASP agreed within 0.05 eV on a centre and 1 point on a share nine times in ten, but another choice of orbitals often changes a share by 10 to 60% of itself, and typically moves a centre by 0.1 eV, or by 0.3 for an early metal's d and 0.7 for a metal's p."}, "notes": ["Our DFT code projects the states on free atoms' orbitals, made orthogonal by Löwdin's method, and our own script averages over energy, so counts and shares are approximate.", "A shell's centre is the mean energy of the middle 80% of its filled states, over all its element's atoms, and its marks are the means around their 10% and 90% points. Its count includes its share of the bonds, so a formally empty shell has one too.", "What a shell has below the lowest energy that is counted, as in the 2s bands of N, O and F, is left out, so its count can be short.", "Energies are from the valence-band top, and states are counted down to −12 eV. A shell may have gaps between its marks, so its centre is a mean and needn't be a level. Weight in a distant band can pull a mark far out, and the centre too.", "The shares of the highest filled and the lowest empty state are means over any states that are degenerate with them. Those within 0.3 eV can differ, since a flatter band nearby can outweigh that state.", "The remaining notes are on the crystal's structure and ground state.", "The gap in r²SCAN is typically 20 to 30% too narrow, by our tests."], "caution": "Some of these results are doubtful; see the notes after them.", "structure": {"cell": {"a": 9.274, "b": 5.597, "c": 4.439, "beta": 108.08}, "sites": [["Mg", "4e", 0, 0.1691, 0.25], ["B", "8f", 0.188, 0.392, 0.879], ["O", "8f", 0.1394, 0.4131, 0.538], ["O", "8f", 0.143, 0.151, 0.9774]], "relaxed_in": "r²SCAN", "starting_structure": "a calculated one from the Open Quantum Materials Database"}, "values": {"filled_shells": {"B 2p": {"electrons_per_atom": 1.0, "centre_eV": -5.44, "lower_mark_eV": -7.5, "upper_mark_eV": -2.7}, "O 2p": {"electrons_per_atom": 5.0, "centre_eV": -3.32, "lower_mark_eV": -7.2, "upper_mark_eV": -0.6}}, "shares_within_0.3_eV_of_the_valence_band_top_percent": {"O 2p": 98, "the rest": 1}, "shares_within_0.3_eV_of_the_conduction_band_bottom_percent": {"B 2p": 3, "O 2p": 3, "the rest": 94}, "shares_of_the_highest_filled_state_percent": {"O 2p": 99, "the rest": 1}, "shares_of_the_lowest_empty_state_percent": {"B 2p": 2, "O 2p": 1, "the rest": 97}}, "ground_state": {"method": "r²SCAN", "program": "our DFT code", "energy_above_hull_meV_per_atom": 34, "magnetic_order": "none"}, "notes_on_the_results": {"notes": ["The rest of the states lies in shells that aren't named, such as most elements' outer s, or in no orbital, as between the atoms. At the conduction-band bottom it is so large that the named shells are a poor description. Most metals' empty p shells aren't projected on, so their neighbours' counts and shares take in part of that weight."]}, "run_times": {"this_property": ["Our DFT code, r²SCAN single point with density of states (14 atoms, 6×6×6 k-mesh, 1,872-point k-mesh for the density of states): 13 s on 16 vCPUs (AMD EPYC)."]}}